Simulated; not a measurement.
{"formula": "RbAg5S3", "space_group": "P-62c", "property": "spin–orbit splittings at the band edges", "method": {"name": "r²SCAN with spin–orbit coupling", "program": "dft", "known_error": "In our tests on 11 semiconductors with no atom heavier than tellurium, r²SCAN's split-off energies were typically 5% under the measured ones (in Carrier and Wei, arXiv:cond-mat/0403409), while its gaps are usually too narrow, and its spin splittings have had only one test against measurement (Sakano et al., arXiv:1205.3005)."}, "notes": ["The bands, and so the gap, were made self-consistent with spin–orbit coupling, with no atom moved.", "The remaining notes are on the crystal's structure and ground state.", "r²SCAN puts Cu's and Ag's filled d levels too high, so such a compound's gap is typically 0.6 to 1.1 eV too narrow, and can close."], "caution": "The crystal's structure or ground state is in some doubt; see the notes after the results.", "values": {"r²SCAN_gap_without_the_coupling_eV": 0.88, "r²SCAN_gap_with_the_coupling_eV": 0.83, "valence_top_at": "Γ", "conduction_bottom_at": "Γ", "valence_spin_splitting_meV": 0, "valence_spin_splitting_coefficient_α_eV_Å": "under 0.05", "conduction_spin_splitting_meV": 0, "conduction_spin_splitting_coefficient_α_eV_Å": "under 0.05"}, "structure": {"cell": {"a": 13.515, "c": 8.055}, "sites": [["Rb", "2a", 0, 0, 0], ["Rb", "4f", "1/3", "2/3", 0.0008], ["Ag", "6g", 0.4695, 0, 0], ["Ag", "6h", 0.3033, 0.0049, 0.25], ["Ag", "6h", 0.3616, 0.3623, 0.25], ["Ag", "12i", 0.1512, 0.8181, 0.0003], ["S", "6h", 0.0898, 0.8665, 0.25], ["S", "6h", 0.11, 0.5322, 0.25], ["S", "6h", 0.442, 0.2211, 0.25]], "relaxed_in": "r²SCAN", "starting_structure": "a measured one from the Crystallography Open Database"}, "ground_state": {"method": "r²SCAN", "program": "dft", "energy_above_hull_meV_per_atom": 0, "magnetic_order": "none"}, "notes_on_the_results": {"notes": ["Without the coupling, neither edge is a threefold level that lies clear of the other bands, so no split-off energy is given.", "Spins at the valence edge: the band's two branches lie within 1 meV of each other. Near Γ they have no splitting that is linear in k, or one with a coefficient under 0.05 eV Å.", "Spins at the conduction edge: the band's two branches lie within 1 meV of each other. Near Γ they have no splitting that is linear in k, or one with a coefficient under 0.05 eV Å.", "The remaining notes are on the crystal's structure and ground state.", "Learned potentials relaxed some other structures of this formula and put them higher, and DFT didn't calculate them, so one may still be lower."]}, "run_times": {"this_property": ["r²SCAN+SOC single point with band energies (54 atoms, 16 k-points, with a search for the band edges over many further k-points): 17 min on 16 vCPUs (Intel Xeon)."]}}